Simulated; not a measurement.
{"formula": "SrNpN3", "space_group": "C2/m", "property": "orbital make-up of the electronic states", "method": {"name": "r²SCAN, with Löwdin's projections of the states", "program": "our DFT code", "known_error": "In our tests on 61 crystals, our DFT code and VASP agreed within 0.05 eV on a centre and 1 point on a share nine times in ten, but another choice of orbitals often changes a share by 10 to 60% of itself, and typically moves a centre by 0.1 eV, or by 0.3 for an early metal's d and 0.7 for a metal's p."}, "notes": ["Our DFT code projects the states on free atoms' orbitals, made orthogonal by Löwdin's method, and our own script averages over energy, so counts and shares are approximate.", "A shell's centre is the mean energy of the middle 80% of its filled states, over all its element's atoms, and its marks are the means around their 10% and 90% points. Its count includes its share of the bonds, so a formally empty shell has one too.", "What a shell has below the lowest energy that is counted, as in the 2s bands of N, O and F, is left out, so its count can be short.", "Energies are from the valence-band top, and states are counted down to −12 eV. A shell may have gaps between its marks, so its centre is a mean and needn't be a level. Weight in a distant band can pull a mark far out, and the centre too.", "In reality the 5f states of Np are much changed by spin–orbit coupling and by correlation, which are left out, so their figures are only a rough guide.", "The shares of the highest filled and the lowest empty state are means over any states that are degenerate with them. Those within 0.3 eV can differ, since a flatter band nearby can outweigh that state.", "The rest of the states lies in shells that aren't named, such as most elements' outer s, or in no orbital, as between the atoms. Most metals' empty p shells aren't projected on, so their neighbours' counts and shares take in part of that weight.", "The empty d shell of Sr is projected on for the shares, and not for the counts.", "The d shells of Sr and Np are wide enough to take in part of the neighbours' states, so their weight in the filled states can be too high.", "The remaining notes are on the crystal's structure and ground state.", "The ground state's two gaps alone don't show whether spin–orbit coupling has inverted the bands.", "With spin–orbit coupling a gap in r²SCAN is usually too narrow, unless the bands are inverted, so it needn't be nearer the real one than the gap without."], "caution": "The crystal's structure or ground state is in some doubt; see the notes after the results.", "structure": {"cell": {"a": 10.182, "b": 5.916, "c": 5.962, "beta": 124.17}, "sites": [["Sr", "4i", 0.2479, 0, 0.7425], ["Np", "2a", 0, 0, 0], ["Np", "2d", 0, 0.5, 0.5], ["N", "4i", 0.219, 0, 0.1649], ["N", "8j", 0.0292, 0.2645, 0.2956]], "relaxed_in": "r²SCAN", "starting_structure": "a calculated one from the Alexandria database"}, "values": {"filled_shells": {"Np 6d": {"electrons_per_atom": 2.2, "centre_eV": -3.81, "lower_mark_eV": -7.0, "upper_mark_eV": -1.9}, "Np 5f": {"electrons_per_atom": 3.9, "centre_eV": -2.22, "lower_mark_eV": -3.9, "upper_mark_eV": -1.0}, "N 2p": {"electrons_per_atom": 3.8, "centre_eV": -2.77, "lower_mark_eV": -4.4, "upper_mark_eV": -1.1}}, "shares_within_0.3_eV_of_the_valence_band_top_percent": {"N 2p": 82, "Np 5f": 13, "Sr 4d": 3, "the rest": 1}, "shares_within_0.3_eV_of_the_conduction_band_bottom_percent": {"Np 5f": 98, "Sr 4d": 1}, "shares_of_the_highest_filled_state_percent": {"N 2p": 96, "Sr 4d": 3, "the rest": 1}, "shares_of_the_lowest_empty_state_percent": {"Np 5f": 99, "the rest": 1}}, "ground_state": {"method": "r²SCAN", "program": "our DFT code", "energy_above_hull_meV_per_atom": 22, "magnetic_order": "none"}, "notes_on_the_results": {"notes": ["The remaining notes are on the crystal's structure and ground state.", "In r²SCAN, a gap as narrow as this crystal's is often half the real one, or less."]}, "run_times": {"this_property": ["Our DFT code, r²SCAN single point with density of states, 2 runs (10 atoms, 6×6×6 k-mesh, 1,584-point k-mesh for the density of states): 23 to 41 s each on 16 vCPUs.", "Of these, the runs added for the analysis of the shells (methods run: r²SCAN) used 6.1 vCPU-minutes.", "Of these, the runs added for the analysis of the band edges (methods run: r²SCAN) used 11 vCPU-minutes.", "A calculation may also rest on runs that weren't added for it."]}}